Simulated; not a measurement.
{"series": "Loss of X from Ti(OEt)X3 as a radical, in the gas", "what_changes": "the ligand X", "about": "These values are gathered from the members' own records, and the series may have further members that aren't given here. A pair of members is compared in the methods that have both. The methods disagree on it if two put it in opposite orders, each by more than any stated margin, and it's otherwise too close to tell if one is within that margin. Signs are counted likewise. A percentage is null where the mean size is within the margin. Agreement between methods doesn't show that they're right.", "quantities": [{"quantity": "the reaction's enthalpy at 298 K, in kJ/mol", "methods_and_checks": ["Single points, in Gaussian bases, on PBE0-D3(BJ) structures, with shared vibrational and spin–orbit terms. CCSD(T) is in a triple-zeta basis, with MP2's correction to quadruple zeta. A member may never have been made. The check that follows covers only the members that are marked as within it. On 30 measured transition metals' bond enthalpies (nearly all to F, Cl or methyl, and none of them to Zr or Hf), ωB97M-V is off by a mean of 18 kJ/mol (4.8%), and passes the marks that were set beforehand."], "members": [{"member": "TiCl3(OEt) (X = Cl)", "note": "It's within the check.", "ωB97M-V": 370.1, "PBE0-D3(BJ)": 385.3, "r²SCAN-D4": 418.2, "ωB97M(2)": 392.7, "CCSD(T)": 389.6}, {"member": "Ti(NMe2)3(OEt) (X = NMe2, dimethylamido)", "note": "ωB97M-V's reaction energy is 33 kJ/mol below CCSD(T)'s 351 (both electronic), so the main value is unsure.", "ωB97M-V": 307.7, "PBE0-D3(BJ)": 308.0, "r²SCAN-D4": 318.8, "ωB97M(2)": 332.6, "CCSD(T)": 340.3}, {"member": "Ti(OMe)3(OEt) (X = OMe, methoxo)", "note": "ωB97M-V's reaction energy is 27 kJ/mol below CCSD(T)'s 413 (both electronic), so the main value is unsure.", "ωB97M-V": 371.6, "PBE0-D3(BJ)": 371.4, "r²SCAN-D4": 393.1, "ωB97M(2)": 391.5, "CCSD(T)": 398.7}], "agreement": {"margin": 4.0, "all methods": {"on_each_member's_sign": {"agree": 3, "disagree": 0}, "on_each_pair's_order": {"agree": 2, "disagree": 1}}, "PBE0-D3(BJ) against ωB97M-V": {"on_each_member's_sign": {"agree": 3, "disagree": 0}, "on_each_pair's_order": {"agree": 2, "disagree": 0, "too_close_to_tell": 1}, "mean_difference": 5.1, "mean_absolute_difference_as_percent_of_the_mean_size": 1.5, "mean_absolute_difference_in_changes_between_members_as_percent_of_their_mean_size": 24.1}, "r²SCAN-D4 against ωB97M-V": {"on_each_member's_sign": {"agree": 3, "disagree": 0}, "on_each_pair's_order": {"agree": 2, "disagree": 0, "too_close_to_tell": 1}, "mean_difference": 26.9, "mean_absolute_difference_as_percent_of_the_mean_size": 7.7, "mean_absolute_difference_in_changes_between_members_as_percent_of_their_mean_size": 57.9}, "ωB97M(2) against ωB97M-V": {"on_each_member's_sign": {"agree": 3, "disagree": 0}, "on_each_pair's_order": {"agree": 2, "disagree": 0, "too_close_to_tell": 1}, "mean_difference": 22.5, "mean_absolute_difference_as_percent_of_the_mean_size": 6.4, "mean_absolute_difference_in_changes_between_members_as_percent_of_their_mean_size": 7.8}, "CCSD(T) against ωB97M-V": {"on_each_member's_sign": {"agree": 3, "disagree": 0}, "on_each_pair's_order": {"agree": 2, "disagree": 0, "too_close_to_tell": 1}, "mean_difference": 26.4, "mean_absolute_difference_as_percent_of_the_mean_size": 7.5, "mean_absolute_difference_in_changes_between_members_as_percent_of_their_mean_size": 20.5}}}, {"quantity": "the length of the bond that breaks, in Å", "methods_and_checks": ["Relaxed in PBE0-D3(BJ), in the DFT code. On 33 measured gas-phase bond lengths, PBE0-D3(BJ) is off by a mean of 0.009 Å (0.5%), and passes the marks that were set beforehand."], "members": [{"member": "TiCl3(OEt) (X = Cl)", "PBE0-D3(BJ)": 2.19}, {"member": "Ti(NMe2)3(OEt) (X = NMe2, dimethylamido)", "PBE0-D3(BJ)": 1.897}, {"member": "Ti(OMe)3(OEt) (X = OMe, methoxo)", "PBE0-D3(BJ)": 1.799}]}]}